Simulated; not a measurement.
{"formula": "KO3", "space_group": "I4/mcm", "property": "surface energy and band edges", "of": {"face": "(1 0 1)", "termination": "O, with O at 0.84 Å and K2O2 at 1.00 Å beneath it as cut"}, "method": {"name": "r²SCAN on a slab, with HSE06 for the band edges that are marked so", "program": "dft", "known_error": "Magnets with a gap are untested, and on ten faces of other crystals ionisation energies were on average 0.8 eV too low in r²SCAN and 0.4 eV off in HSE06, and up to 1.7 and 1.1 too low."}, "notes": ["The slab was started in the crystal's magnetic order, and no other was tried at the face.", "The band edges are the crystal's own, and leave out the face's states in the gap.", "The cut breaks 16.7 K–O (2.84 to 2.85 Å) bonds per nm², for the two new faces together.", "The slab's atoms weren't shaken in DFT, so any distortion that orders the orbitals at the face may have been missed. In our tests with a U on six faces whose ions have a choice of orbitals, shaking lowered two surface energies, by 12 and 23%.", "The slab is bare and stoichiometric. A learned potential (PET-OMat) chose its cut and starting positions, from which r²SCAN relaxed it, with its middle held. A reconstruction may have been missed.", "The remaining notes are on the crystal's structure and ground state.", "Where the moments lie on non-metals, the gap in r²SCAN can be far narrower than a hybrid functional's.", "r²SCAN can choose the wrong magnetic order, or give one to a crystal that really has none."], "structure": {"cell": {"a": 8.614, "c": 7.066}, "sites": [["K", "4a", 0, 0, 0.25], ["K", "4b", 0, 0.5, 0.25], ["O", "8h", 0.22, 0.72, 0], ["O", "16k", 0.0665, 0.7507, 0]], "relaxed_in": "r²SCAN", "starting_structure": "a measured one from the Crystallography Open Database", "slab": {"atoms": 48, "thickness_A": 16.4, "surface_cell": {"a": 7.04, "b": 7.04, "gamma": 104.6}}}, "values": {"surface_energy_J_per_m2": 0.22, "ionisation_energy_eV": 5.5, "electron_affinity_eV": 3.77, "ionisation_energy_hse06_eV": 6.56, "electron_affinity_hse06_eV": 3.2, "gap_at_face_eV": 1.24, "filled_surface_states_above_valence_top_eV": 0.49, "tensile_surface_stress_averaged_over_directions_N_per_m": 0.1, "outer_atoms_move_out_from_slab_middle_A": {"O": -0.13}}, "ground_state": {"method": "r²SCAN", "program": "dft", "energy_above_hull_meV_per_atom": 45, "magnetic_order": "antiferromagnetic"}, "run_times": {"this_property": ["The learned potential PET-OMat, first guess at the structure, which DFT may not use (16 atoms): 7 s on 4 vCPUs (Intel Xeon).", "The learned potential PET-OMat, screening and relaxations of candidate slabs, 3 runs (at most 96 atoms): from 58 s (1 face) to 6.3 min (12 faces) on 16 vCPUs, summing to 9.7 min.", "r²SCAN relaxation in a fixed cell, 6 runs (spin-polarised, cell with vacuum): from 24 s (32 atoms, 9 k-points, 6 steps) to 3.1 min (96 atoms, 6 k-points, 4 steps) on 16 vCPUs (Intel Xeon), summing to 8.7 min.", "r²SCAN single point, 8 runs (spin-polarised, cell with vacuum): from 15 s (32 atoms, 4 k-points) to 89 s (96 atoms, 6 k-points) on 16 vCPUs (Intel Xeon), summing to 6.1 min.", "r²SCAN single point, 4 runs (spin-polarised): from 17 s (16 atoms, 36 k-points) to 42 s (32 atoms, 4 k-points, cell with vacuum) on 4 vCPUs (Intel Xeon), summing to 1.8 min.", "r²SCAN single point with band energies, 3 runs (spin-polarised, cell with vacuum): from 57 s (48 atoms, 9 k-points, bands at 20 k-points) to 3.6 min (96 atoms, 6 k-points, bands at 17 k-points) on 16 vCPUs, summing to 6.5 min.", "r²SCAN single point with band energies (16 atoms, 3×3×3 k-mesh, bands at 1 k-point, spin-polarised): 12 s on 4 vCPUs (Intel Xeon).", "HSE06 single point with band energies (16 atoms, 3×3×3 k-mesh, bands at 3 k-points, spin-polarised): 30 s on 16 vCPUs (Intel Xeon).", "HSE06 single point, 3 runs (4 k-points, spin-polarised, cell with vacuum): from 70 s (32 atoms) to 3.3 min (64 atoms) on 16 vCPUs (Intel Xeon), summing to 5.6 min.", "Together these used 10 vCPU-hours.", "These runs were for 3 cuts of its faces together."]}}